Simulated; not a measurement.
{"formula": "CsSrAlSe3", "space_group": "Cmcm", "property": "refractive index and optical absorption", "method": {"name": "r²SCAN+rVV10 by independent particles, moved to HSE06's gap, without excitons, local fields, phonons or spin–orbit coupling", "program": "dft", "known_error": "In our tests on 54 crystals with direct gaps over 1.2 eV, it missed the refractive index measured below the gap by 3% on average, while Abbe numbers were about a quarter too high, and absorption near the edge was often only half the measured."}, "notes": ["The onsets share the error of HSE06's gap. In our tests on 150 semiconductors to which it gave 1 to 4 eV, HSE06 missed the measured gap by 0.3 eV on average, and was up to about 1 eV too narrow in ionic ones.", "The remaining notes are on the crystal's structure and ground state.", "The gap in r²SCAN+rVV10 is typically 20 to 30% too narrow, by our tests."], "structure": {"cell": {"a": 4.208, "b": 15.923, "c": 11.954}, "sites": [["Cs", "4c", 0, 0.266, 0.25], ["Sr", "4a", 0, 0, 0], ["Al", "4c", 0, 0.5495, 0.25], ["Se", "4c", 0, 0.9558, 0.25], ["Se", "8f", 0, 0.3744, 0.5827]], "relaxed_in": "r²SCAN+rVV10", "starting_structure": "a calculated one from the Open Quantum Materials Database"}, "values": {"refractive_index_at_long_wavelengths": 2.07, "electronic_permittivity": 4.29, "refractive_index_at_589_nm": 2.16, "refractive_index_at_589_nm_by_polarisation": {"along a": 2.18, "along b": 2.13, "along c": 2.18}, "birefringence_at_long_wavelengths": 0.041, "birefringence_at_589_nm": 0.048, "abbe_number": null, "onset_of_direct_absorption_at_1_per_μm_eV": 3.25, "onset_above_band_gap_eV": 0.61, "onset_of_direct_absorption_at_10_per_μm_eV": 4.59, "direct_absorption_at_589_nm_per_μm": 0, "efficiency_of_an_ideal_solar_cell_0.5_μm_thick_by_direct_absorption_percent": 4.9}, "ground_state": {"method": "r²SCAN+rVV10", "program": "dft", "energy_above_hull_meV_per_atom": 77, "magnetic_order": "none"}, "notes_on_the_results": {"notes": ["Every transition is moved up by 0.48 eV, which makes the least direct gap 2.64 eV, as in HSE06. That is also its band gap.", "The transition across r²SCAN+rVV10's least direct gap, at Γ, is forbidden or nearly so: its Kane energy 2|p|²/m is under 0.01 eV. The first transition at that point whose mean Kane energy is 1 eV or more lies 0.61 eV higher.", "Direct absorption that is under 1 per μm, but can still matter in a thick piece, begins at the least direct gap of 2.64 eV.", "Some polarisation reaches 1 per μm at 2.74 eV, and at 3.45 eV all of them do, a spread of 0.71 eV. By axis, it is first reached at 2.74 eV along a, 3.23 eV along b and 3.45 eV along c. In between, the strongest absorption falls back to 1.3 per μm, at 3.22 eV.", "Up to 10 eV, the mean ε₂, smoothed by 0.1 eV, has peaks of 6.9 at 5.8 eV and 7.2 at 7.5 eV.", "The mean index rises by 0.0774 from 656 to 486 nm, for an Abbe number of 15.0, which doesn't count, since the crystal absorbs at or near those wavelengths.", "Sunlight (AM1.5G) offers 4.6 mA/cm² above the band gap of 2.64 eV, of which a film 500 nm thick on a mirror, with no reflection at its front, absorbs 2.3. With only the radiative loss of a perfect absorber with that gap, a film's efficiency would be 4.9%."]}, "run_times": {"this_property": ["HSE06 single point with band energies (12 atoms, 24 k-points, bands at 2 k-points): 23 s on 16 vCPUs (Intel Xeon).", "r²SCAN+rVV10 single point with independent-particle optics (12 atoms, 81 k-points, 149 bands, k·p interpolation between the k-points): 1.9 min on 4 vCPUs (Intel Xeon).", "r²SCAN+rVV10 single point with independent-particle optics (12 atoms, 81 k-points, 1 k-point for the optics, 35 empty bands): 57 s on 4 vCPUs (Intel Xeon).", "Together these used 17 vCPU-minutes."]}}